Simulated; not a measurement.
{"formula": "FePtAl", "space_group": "Cmcm", "property": "Bader charges", "method": {"name": "r²SCAN, with Bader's analysis of the density", "program": "our DFT code", "known_error": "In our tests on over 100 crystals, our DFT code's and VASP's mean charges of an element differed by 0.01 e in the median, and by about 0.3 e at most, in perchlorates, where our DFT code's match a calculation with all the electrons."}, "notes": ["A Bader charge is not an oxidation state: in a salt it's usually smaller, and in an alloy it also counts how the atoms share the space.", "Our own script averages the atoms' charges, and gives any maximum of the density on a bond between two like atoms of a non-metal or metalloid to those atoms.", "Electrons between the atoms, as in an electride, count as an atom's unless the density has a maximum there.", "The values leave out spin–orbit coupling.", "The remaining notes are on the crystal's structure and ground state.", "r²SCAN puts the magnetic metals Cr, Fe and Co too low in energy beside many of their compounds, so one that has been made can seem unstable, most of all where that element is among its competing phases.", "r²SCAN can give a metal moments that are too large, or that the real one lacks, and can choose the wrong order."], "values": {"mean_charges_e": {"Fe": 0.16, "Pt": -2.12, "Al": 1.96}, "mean_basin_volumes_Å3": {"Fe": 12.3, "Pt": 23.0, "Al": 5.7}}, "structure": {"cell": {"a": 3.305, "b": 12.567, "c": 3.943}, "sites": [["Fe", "4c", 0, 0.2494, 0.25], ["Pt", "4c", 0, 0.9177, 0.25], ["Al", "4c", 0, 0.5879, 0.25]], "relaxed_in": "r²SCAN", "starting_structure": "a calculated one from the Alexandria database"}, "ground_state": {"method": "r²SCAN", "program": "our DFT code", "energy_above_hull_meV_per_atom": 84, "magnetic_order": "ferromagnetic"}, "run_times": {"this_property": ["Our DFT code, r²SCAN single point with Bader charges (6 atoms, 1,120 k-points, spin-polarised): 95 s on 4 vCPUs (Intel Xeon)."]}}